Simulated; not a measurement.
{"formula": "Ag3BiCd2O6", "space_group": "C2/m", "property": "point defect", "of": {"defect": "Sn on Bi's site"}, "method": {"name": "r²SCAN supercell at one k-point, searched from several starting structures in PBEsol, corrected for its size, and set against HSE06's band edges", "program": "VASP 6.6.1, with our DFT code for the band edges and the permittivity, and pydefect 0.10.1 for the correction", "known_error": "Twenty-four acceptors' levels were 0.26 eV from measured ones on average, and mostly too deep; formation energies were 0.5 eV off for Schottky and Frenkel pairs, nearly all in halides, and a like calculation of neutral oxygen vacancies was 0.8 eV off; those tests had no host whose gap r²SCAN closes."}, "notes": ["Charges from +1 to −1 were calculated, in a supercell of 48 atoms whose images lie 9.5 Å apart. There, at one mean-value k-point, away from Γ, VASP relaxed six defect structures with PBEsol, and then, with r²SCAN, the best at each charge that the defect held. A relaxation stops, often at its first step in the second functional, once it is predicted to gain under 4 meV more in the first or 8 meV in the second, and that gain is counted. One that runs out of steps may have up to 50 meV left. The size correction (after Kumagai and Oba) uses a static permittivity of 7.0 to 9.0 by axis, from our DFT code's perturbation theory with r²SCAN. That functional gives this crystal next to no gap, so the permittivity is a rough one, from a coarse k-mesh that avoids the points of high symmetry, and with the response to a field in HSE06.", "The values leave out spin–orbit coupling.", "The remaining notes are on the crystal's structure and ground state.", "r²SCAN puts Cu's and Ag's filled d levels too high, so such a compound's gap is typically 0.8 to 1.5 eV too narrow, and can close."], "caution": "Some of these results are doubtful; see the notes after them.", "structure": {"cell": {"a": 5.834, "b": 10.142, "c": 6.689, "beta": 107.87}, "sites": [["Ag", "2a", 0, 0, 0], ["Ag", "4g", 0, 0.3494, 0], ["Bi", "2d", 0, 0.5, 0.5], ["Cd", "4h", 0, 0.1669, 0.5], ["O", "4i", 0.1289, 0, 0.3252], ["O", "8j", 0.0926, 0.3454, 0.325]], "relaxed_in": "r²SCAN", "starting_structure": "a guess, made by putting other elements into another crystal's structure, and relaxing or resizing it with learned potentials"}, "values": {"host_band_gap_eV": 0.75, "stable_charges": [0, -1], "transition_levels": [{"charges": "0/-1", "above_valence_band_eV": 0.27, "below_conduction_band_eV": 0.49, "kind": "probably a shallow acceptor"}], "formation_energy_with_fermi_level_at_valence_band_top_eV": {"0": 1.31, "-1": 1.57}, "formation_energy_with_fermi_level_in_mid_gap_eV": 1.2, "growth_for_these_energies": {"chemical_potentials_from_elements_at_0_K_eV": {"Sn": -4.67, "Bi": -2.37}, "in_equilibrium_with": ["elemental Ag", "solid CdO from the Materials Project", "solid Bi₂CdO₄ from the Materials Project", "solid Cd₂SnO₄ from the Materials Project"]}, "unpaired_electrons": {"0": 1, "-1": 0}}, "ground_state": {"method": "r²SCAN", "program": "our DFT code", "energy_above_hull_meV_per_atom": 0, "magnetic_order": "none"}, "notes_on_the_results": {"notes": ["Aligned by the mean electrostatic potential, HSE06's valence-band top lies 0.64 eV below r²SCAN's, and its conduction-band bottom 0.17 eV above r²SCAN's, whose bands overlap by 0.05 eV with the supercell's settings. Since its bands meet or nearly do, r²SCAN's edges needn't be the same states as HSE06's, so whatever rests on them is rough. Unless it is said below, a deep level stays put while those edges move, so its depth changes by that edge's shift.", "At a charge of 0 the hole has a wide orbital made of the band's own states, so that hole's energy is counted from the valence-band top, and moves with it from r²SCAN to HSE06.", "At a charge of −1, it has 6 O at 2.09 Å, where Bi had 6 O at 2.12 Å. At a charge of 0, with one unpaired electron, it has 6 O at 2.09 Å, where Bi had 6 O at 2.12 Å.", "By these energies the crystal can't form from O₂ at 1000 K and 1 bar (−1.10 eV for O), so the growth that needs the least of that gas is taken, whether or not it is the best.", "The following capture's numbers are only for information, and aren't settled, since a carrier has a wide orbital, which so small a cell confines. At a charge of 0 the defect can capture an electron from the conduction-band bottom, which frees 0.49 eV. The atoms then move, by 0.4 amu^½ Å in mass-weighted distance, and give 0.15 eV to phonons, so the emission peaks at 0.34 eV. Of that relaxation, 0.13 eV is the correction for the cell's size, mostly for the ions' polarisation beyond it. The motion and its forces are only those within the cell. They relax too little within the cell for the phonons' energy to be told from noise, but by a classical estimate the band is 0.20 eV wide at half its height at 300 K. As it came, that energy is 61 meV, for a Huang–Rhys factor of 2.4, which is only for information. The two states' parabolas cross 0.20 eV up, which is the classical barrier to capture without light. Any error in HSE06's gap passes into these energies.", "Not every starting structure settled in the search for a distortion that traps a hole at a charge of −1, so a lower state at a charge of 0 may have been missed.", "The level (0/−1) is probably shallow, since nearly all of its depth is the correction for the cell's size. Only the nearest neighbours are listed, so longer bonds may be left out."]}, "run_times": {"this_property": ["Our DFT code, r²SCAN single point (12 atoms, 48 k-points): 8 s on 4 vCPUs (AMD EPYC).", "Our DFT code, HSE06 single point with band energies, 2 runs (12 atoms, 100 k-points, bands at 5 k-points): 2.2 to 2.4 min each on 16 vCPUs (AMD EPYC).", "Our DFT code, HSE06 single point (12 atoms, 100 k-points): 90 s on 16 vCPUs (AMD EPYC).", "Our DFT code, r²SCAN single point with band energies (12 atoms, 100 k-points, bands at 4 k-points): 13 s on 4 vCPUs (AMD EPYC).", "Our DFT code, r²SCAN DFPT permittivity and Born charges with their ground state (12 atoms, 45 k-points): 2.7 min on 16 vCPUs (AMD EPYC).", "Our DFT code, HSE06 DFPT permittivity and Born charges with their ground state (12 atoms, 45 k-points): 27 min on 16 vCPUs (AMD EPYC).", "Our DFT code, r²SCAN DFPT Γ-point phonons with their ground state (12 atoms, 45 k-points): 15 min on 16 vCPUs (AMD EPYC).", "pydefect, finite-size charge corrections, 7 runs: 2 to 3 s each on 4 vCPUs (AMD EPYC), summing to 19 s.", "Its runs, timed or not, include those on the perfect crystal, and any on an element, but not those behind its hull of competing phases."]}}